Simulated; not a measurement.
{"formula": "Ba4Cr2US9", "space_group": "P321", "property": "relaxed structure and formation energy", "method": {"name": "r²SCAN+rVV10", "program": "dft", "known_error": "On compounds of Pa to Cm in our tests, with or without rVV10, it missed over 50 measured formation enthalpies by 0.07 to 0.08 eV per atom and 147 volumes by 2.2% on average. Its competing phases and elements may have used any of our builds. Put on one zero, their energies agreed within 0.13 meV per atom in nine of ten, but about one magnetic run in fifty ended in another state."}, "notes": ["A learned potential took the relaxation's first steps, and DFT finished it. No distortion of lower symmetry was looked for, except any that an order of spins or orbitals brings, so the crystal may be unstable against one.", "The values with spin–orbit coupling rest on a further run, with no atom moved and the spins started along c. All the others leave it out. With Pa to Cm we haven't tested the coupling's effect on the formation energy against measurement, and it can differ much between functionals and between programs.", "The hull is built from a list of measured and predicted phases of these elements, in the same method. Most of those were relaxed by a learned potential and then loosely by DFT, which in a few left the potential's cell as it was.", "In our tests the cohesive energies of 22 transition metals missed by 0.4 eV per atom on average, and a compound carries its elements' errors in proportion.", "In our tests the cohesive energies of Th to Cm missed by up to 1 eV per atom.", "A label such as Ba1 counts that element's sites, in the structure's order.", "The formation energy is relative to bcc Ba, antiferromagnetic bcc Cr, α-U and orthorhombic S₈.", "Our list of phases has no other structure of this formula, so none was compared.", "A partly filled 5f shell has several states in r²SCAN, and a calculation can end in one that is up to 0.1 eV per atom above the lowest, with another gap and another ranking of the magnetic orders.", "The moments on uranium are the spins alone, without the orbital moment, which opposes the spin and is usually as large or larger. The real moments on uranium, and their order, may be quite different, or they may vanish.", "Uranium has no stable isotope, so this crystal is radioactive.", "Its gap is called direct or indirect in the zone of the magnetic cell, which is twice as large as the crystal's primitive cell and folds its bands. r²SCAN puts the filled 5f levels of uranium too high and the empty ones too low, so the real gap may be much wider than r²SCAN's.", "r²SCAN+rVV10 can choose the wrong magnetic order, or give one to a crystal that really has none."], "caution": "Some of these results are doubtful; see the notes after them.", "structure": {"cell": {"a": 11.933, "c": 9.596}, "sites": [["Ba", "3e", 0.3737, 0, 0], ["Ba", "3f", 0.3196, 0, 0.5], ["Ba", "6g", 0.0431, 0.7042, 0.2508], ["Cr", "2c", 0, 0, 0.3468], ["Cr", "2d", "1/3", "2/3", 0.1034], ["Cr", "2d", "1/3", "2/3", 0.4146], ["U", "1a", 0, 0, 0], ["U", "2d", "1/3", "2/3", 0.7542], ["S", "3f", 0.8441, 0, 0.5], ["S", "6g", 0.0166, 0.1738, 0.8062], ["S", "6g", 0.1638, 0.5177, 0.2599], ["S", "6g", 0.1773, 0.6804, 0.5637], ["S", "6g", 0.1791, 0.6877, 0.9514]], "relaxed_in": "r²SCAN+rVV10", "before_relaxation": {"source": "a calculated one from the Materials Project", "space_group": "P321", "cell": {"a": 12.079, "c": 9.663}, "sites": [["Ba", "3e", 0.3746, 0, 0], ["Ba", "3f", 0.3188, 0, 0.5], ["Ba", "6g", 0.0428, 0.703, 0.2504], ["Cr", "2c", 0, 0, 0.3406], ["Cr", "2d", "1/3", "2/3", 0.1015], ["Cr", "2d", "1/3", "2/3", 0.418], ["U", "1a", 0, 0, 0], ["U", "2d", "1/3", "2/3", 0.7561], ["S", "3f", 0.8469, 0, 0.5], ["S", "6g", 0.0141, 0.1697, 0.8101], ["S", "6g", 0.1649, 0.5179, 0.2606], ["S", "6g", 0.1794, 0.6801, 0.5673], ["S", "6g", 0.1809, 0.6873, 0.9499]]}}, "values": {"formation_energy_eV_per_atom": -1.982, "energy_above_hull_meV_per_atom": 0, "cohesive_energy_eV_per_atom": 5.11, "band_gap_eV": 0.72, "gap_is_direct": true, "least_direct_gap_eV": 0.72, "density_g_per_cm3": 4.97, "volume_Å3_per_atom": 24.65, "magnetic_order": "antiferromagnetic", "kind_of_order_is_decided_in_this_method": true, "net_moment_μB_per_formula_unit": 0.0, "formation_energy_with_spin_orbit_eV_per_atom": -1.983, "band_gap_with_spin_orbit_eV": 0.63, "dimensions_of_bonding": 3, "is_polar": false, "nearest_neighbours_Å": {"Cr–S": 2.37, "U–S": 2.67, "Ba–S": 3.09}, "neighbours": {"Ba1": "8 S (2 at 3.10, 2 at 3.11 and 4 at 3.29 Å)", "Ba2": "10 S at 3.18 to 3.78 Å", "Ba3": "9 S at 3.09 to 3.48 Å", "Cr1 and Cr3": "6 S at 2.37 to 2.47 Å and 1 Cr at 2.94 to 2.99 Å [CrS₆ octahedron, angles 86 to 96°]", "Cr2": "6 S (3 at 2.43 and 3 at 2.46 Å) and 1 Cr at 2.99 Å [CrS₆ octahedron, angles 86 to 93°]", "U1 and U2": "6 S at 2.67 to 2.74 Å [US₆ trigonal prism]", "S1 and S3": "2 Cr at 2.37 to 2.43 Å (76 to 77° apart) and 4 Ba at 3.10 to 3.30 Å", "S2 and S4": "1 Cr at 2.42 to 2.47 Å, 1 U at 2.67 to 2.72 Å and 4 Ba at 3.09 to 3.78 Å", "S5": "1 Cr at 2.46 Å, 1 U at 2.74 Å and 4 Ba (1 at 3.17, 2 at 3.29 and 1 at 3.35 Å)"}, "shortest_distances_of_other_pairs_Å": {"Cr–U": 3.26, "Ba–Cr": 3.89}, "lowest_mixture_of_other_formulas": [{"formula": "BaCr2S4", "space_group": "Pmmn", "share_of_atoms": 0.438, "formation_energy_eV_per_atom": -1.484, "structure_is_by_analogy": true}, {"formula": "Ba4US6", "space_group": "R-3c", "share_of_atoms": 0.344, "formation_energy_eV_per_atom": -2.307, "structure_is_by_analogy": true}, {"formula": "Ba2US4", "space_group": "Pbam", "share_of_atoms": 0.219, "formation_energy_eV_per_atom": -2.22, "structure_is_from": "Alexandria"}], "energy_above_that_mixture_meV_per_atom": -54}, "notes_on_the_results": {"notes": ["Through its 8 S, Ba1 shares faces with 4 Ba and 2 Cr, edges with 4 Ba and 3 U, and corners with 4 Ba and 4 Cr. Through its 10 S, Ba2 shares faces with 6 Ba and 4 Cr, edges with 2 Ba and 2 U, and corners with 6 Ba, 2 Cr and 2 U. Through its 9 S, Ba3 shares faces with 6 Ba and 3 Cr, edges with 2 Ba and 2 U, and corners with 4 Ba, 3 Cr and 2 U. Through its 6 S, each Cr shares faces with 6 Ba, 1 Cr and 1 U, and corners with 6 Ba. Through its 6 S, each U shares faces with 2 Cr, edges with 9 Ba, and corners with 6 Ba.", "The relaxed crystal is itself among the listed phases, one from the Materials Project, and the Materials Project or the COD lists a sample in its space group.", "In its magnetic order, a distortion shifts atoms by up to 0.03 Å, which is averaged out in the structure that is given. Before that averaging, U1 has 6 S (2 at 2.70, 2 at 2.72 and 2 at 2.74 Å).", "Spin–orbit coupling changes the gap by at most a third, and on average narrows the direct gaps by under a third of the least one, so the bands are taken not to be inverted by it. Its band edges weren't searched for again with spin–orbit coupling, so its gap with that may be too wide."]}, "run_times": {"relaxation_and_ground_state": ["The learned potential PET-OMat, first guess at the structure, which DFT may not use (48 atoms): 10 s on 4 vCPUs (AMD EPYC).", "r²SCAN+rVV10 single point, 26 runs (spin-polarised): from 3.3 min (48 atoms, 9 k-points) to 19 min (48 atoms, 5×5×5 k-mesh) on 16 vCPUs (AMD EPYC), summing to 3.1 h.", "r²SCAN+rVV10 single point, 3 runs (48 atoms, 48 k-points, spin-polarised, light settings): 11 to 14 min each on 32 vCPUs (AMD EPYC), summing to 37 min.", "r²SCAN+rVV10 relaxation, 7 runs (spin-polarised): from 28 min (48 atoms, 18 k-points, 8 steps) to 3.0 h (96 atoms, 36 k-points, 9 steps) on 16 vCPUs (AMD EPYC), summing to 8.9 h.", "r²SCAN+rVV10 single point, 48 runs: from 32 s (48 atoms, 48 k-points, light settings) to 3.8 min (96 atoms, 24 k-points, spin-polarised) on 16 vCPUs, summing to 83 min.", "r²SCAN+rVV10 single point with band energies, 3 runs (96 atoms, spin-polarised): from 3.1 min (12 k-points, bands at 7 k-points) to 8.4 min (24 k-points, bands at 28 k-points) on 16 vCPUs (AMD EPYC), summing to 17 min.", "r²SCAN+rVV10+SOC single point with band energies (96 atoms, 12 k-points, bands at 7 k-points): 12 min on 16 vCPUs (AMD EPYC).", "Together these used 241 vCPU-hours."]}}